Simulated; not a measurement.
{"formula": "Sr2Mg16Ag", "space_group": "R3m", "property": "plasma frequency and Fermi velocity", "method": {"name": "r²SCAN", "program": "The DFT code and BoltzTraP2 26.3.1", "known_error": "In our tests on 28 metals, its plasma frequencies missed the measured ones by 13% in the median and were mostly too high, most of all in the magnets Fe and FeSn, at 1.7 and 2.6 times the measured."}, "notes": ["BoltzTraP2 interpolated the bands from 7391 irreducible k-points. The sums over the Fermi surface are at 300 K, without spin–orbit coupling. The plasma frequency is Drude's, unscreened. All electrons are taken to have one mean free path λ, which isn't calculated. Correlations that make electrons heavier are left out."], "structure": {"cell": {"a": 10.418, "c": 15.288}, "sites": [["Sr", "3a", 0, 0, 0], ["Sr", "3a", 0, 0, 0.3289], ["Mg", "3a", 0, 0, 0.5788], ["Mg", "9b", 0.1657, 0.8343, 0.8442], ["Mg", "9b", 0.1666, 0.8334, 0.1517], ["Mg", "9b", 0.1707, 0.8293, 0.4982], ["Mg", "18c", 0.0379, 0.3714, 0.332], ["Ag", "3a", 0, 0, 0.7679]], "relaxed_in": "r²SCAN", "starting_structure": "a calculated one from the Alexandria database"}, "values": {"plasma_frequency_eV": 3.84, "rms_fermi_velocity_1e5_m_per_s": 5.56, "resistivity_times_mean_free_path_1e-16_ohm_m2": 20.0, "lowest_plasma_frequency_eV": 3.47, "highest_plasma_frequency_eV": 4.48, "resistivity_times_mean_free_path_along_best_axis_1e-16_ohm_m2": 15.4, "resistivity_times_mean_free_path_along_worst_axis_1e-16_ohm_m2": 23.6}, "ground_state": {"method": "r²SCAN", "program": "dft", "energy_above_hull_meV_per_atom": 26, "magnetic_order": "none"}, "notes_on_the_results": {"notes": ["The plasma frequency is 3.47 eV in the ab plane and 4.48 along c, with a root mean square of 3.84. On their own k-mesh, these sums have 0.46 states per eV and atom at the Fermi level.", "The resistivity times λ is 23.6 × 10⁻¹⁶ Ω m² in the ab plane and 15.4 along c, with a harmonic mean of 20.0."]}, "run_times": {"this_property": ["r²SCAN single point with band energies, 18 runs (19 atoms, 108 k-points): from 17 s (bands at 26 k-points) to 3.9 min (bands at 1,478 k-points) on 16 vCPUs, summing to 38 min.", "BoltzTraP2, band interpolation and Boltzmann transport, 6 runs (19 atoms, 10 bands): from 2 s (26 irreducible k-points) to 50 s (2,891 irreducible k-points) on 4 vCPUs (Intel Xeon), summing to 71 s.", "BoltzTraP2, band interpolation and Boltzmann transport (19 atoms, 10 bands, 7,391 irreducible k-points): 4.6 min on 32 vCPUs (AMD EPYC).", "Together these used 13 vCPU-hours."]}}